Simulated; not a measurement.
{"formula": "RbInAl2Cl8", "space_group": "R-3", "property": "orbital make-up of the electronic states", "method": {"name": "r²SCAN+rVV10, with Löwdin's projections of the states", "program": "our DFT code", "known_error": "In our tests on 61 crystals, our DFT code and VASP agreed within 0.05 eV on a centre and 1 point on a share nine times in ten, but another choice of orbitals often changes a share by 10 to 60% of itself, and typically moves a centre by 0.1 eV, or by 0.3 for an early metal's d and 0.7 for a metal's p."}, "notes": ["Our DFT code projects the states on free atoms' orbitals, made orthogonal by Löwdin's method, and our own script averages over energy, so counts and shares are approximate.", "A shell's centre is the mean energy of the middle 80% of its filled states, over all its element's atoms, and its marks are the means around their 10% and 90% points. Its count includes its share of the bonds, so a formally empty shell has one too.", "Energies are from the valence-band top, and states are counted down to −17 eV. A shell may have gaps between its marks, so its centre is a mean and needn't be a level. Weight in a distant band can pull a mark far out, and the centre too.", "The shares of the highest filled and the lowest empty state are means over any states that are degenerate with them. Those within 0.3 eV can differ, since a flatter band nearby can outweigh that state.", "The rest of the states lies in shells that aren't named, such as most elements' outer s, or in no orbital, as between the atoms. Most metals' empty p shells aren't projected on, so their neighbours' counts and shares take in part of that weight.", "These states are calculated without spin–orbit coupling, which would split In 5p and Rb 4p.", "The remaining notes are on the crystal's structure and ground state.", "The gap of a halide in r²SCAN+rVV10 is typically 25 to 35% too narrow, by our tests."], "values": {"filled_shells": {"Rb 4p": {"electrons_per_atom": 6.0, "centre_eV": -9.26, "lower_mark_eV": -9.3, "upper_mark_eV": -9.2}, "In 5s": {"electrons_per_atom": 2.0, "centre_eV": -1.38, "lower_mark_eV": -3.9, "upper_mark_eV": 0.0}, "In 5p": {"electrons_per_atom": 0.6, "centre_eV": null, "lower_mark_eV": null, "upper_mark_eV": -1.7}, "Al 3p": {"electrons_per_atom": 1.5, "centre_eV": null, "lower_mark_eV": null, "upper_mark_eV": -2.7}, "Cl 3p": {"electrons_per_atom": 5.5, "centre_eV": -2.26, "lower_mark_eV": -4.0, "upper_mark_eV": -1.2}}, "shares_within_0.3_eV_of_the_valence_band_top_percent": {"In 5s": 54, "Cl 3p": 43, "Al 3p": 1, "the rest": 2}, "shares_within_0.3_eV_of_the_conduction_band_bottom_percent": {"In 5p": 75, "Cl 3p": 6, "Al 3p": 1, "the rest": 19}, "shares_of_the_highest_filled_state_percent": {"In 5s": 51, "Cl 3p": 46, "the rest": 3}, "shares_of_the_lowest_empty_state_percent": {"In 5p": 72, "Cl 3p": 5, "the rest": 24}}, "structure": {"cell": {"a": 6.683, "c": 26.832}, "sites": [["Rb", "3a", 0, 0, 0], ["In", "3b", 0, 0, 0.5], ["Al", "6c", 0, 0, 0.2585], ["Cl", "6c", 0, 0, 0.3383], ["Cl", "18f", 0.0012, 0.4073, 0.4351]], "relaxed_in": "r²SCAN+rVV10", "starting_structure": "a calculated one from the Alexandria database"}, "ground_state": {"method": "r²SCAN+rVV10", "program": "our DFT code", "energy_above_hull_meV_per_atom": 9, "magnetic_order": "none"}, "notes_on_the_results": {"notes": ["Part of In 5p lies far down, among the s bands, which pull its lower mark down to −14.8 eV, and can pull its centre too, which comes out at −4.58 eV, so neither is given as a value.", "Part of Al 3p lies far down, among the s bands, which pull its lower mark down to −14.6 eV, and can pull its centre too, which comes out at −7.95 eV, so neither is given as a value.", "The highest energy at which Rb 4p holds most of the states is −9.24 eV, and the next band begins 3.90 eV above that."]}, "run_times": {"this_property": ["Our DFT code, r²SCAN+rVV10 single point with density of states (12 atoms, 5×5×5 k-mesh, 10×10×10 k-mesh for the density of states): 58 s on 16 vCPUs (Intel Xeon)."]}}